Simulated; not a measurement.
{"formula": "Li2TeO4", "space_group": "P4_122", "property": "spin–orbit splittings at the band edges", "method": {"name": "r²SCAN with spin–orbit coupling", "program": "dft", "known_error": "In our tests on 11 semiconductors with no atom heavier than tellurium, r²SCAN's split-off energies were typically 5% under the measured ones (in Carrier and Wei, arXiv:cond-mat/0403409), while its gaps are usually too narrow, and its spin splittings have had only one test against measurement (Sakano et al., arXiv:1205.3005)."}, "notes": ["The bands, and so the gap, were made self-consistent with spin–orbit coupling, with no atom moved.", "Coordinates of k are in the reciprocal axes of the conventional cell.", "The remaining notes are on the crystal's structure and ground state.", "The gap in r²SCAN is typically 20 to 30% too narrow, by our tests."], "structure": {"cell": {"a": 6.036, "c": 8.305}, "sites": [["Li", "4a", 0, 0.2076, 0], ["Li", "4c", 0.2455, 0.2455, 0.375], ["Te", "4b", 0.5, 0.2299, 0], ["O", "8d", 0.0309, 0.2683, 0.7446], ["O", "8d", 0.2751, 0.4808, 0.9841]], "relaxed_in": "r²SCAN", "starting_structure": "a calculated one from the Materials Project"}, "values": {"r²SCAN_gap_without_the_coupling_eV": 3.26, "r²SCAN_gap_with_the_coupling_eV": 3.27, "valence_top_at": "near k = (0, 0, 0.33)", "conduction_bottom_at": "Γ", "valence_spin_splitting_meV": 2, "conduction_spin_splitting_meV": 0, "conduction_spin_splitting_coefficient_α_eV_Å": "under 0.05"}, "ground_state": {"method": "r²SCAN", "program": "dft", "energy_above_hull_meV_per_atom": 0, "magnetic_order": "none"}, "notes_on_the_results": {"notes": ["Without the coupling, neither edge is a threefold level that lies clear of the other bands, so no split-off energy is given.", "Spins at the valence edge: the band's two branches lie 1.7 meV apart. The edge lies 0.126 Å⁻¹ from Z, where time reversal makes them meet, and 2.4 meV higher than the band there. That is more than the splitting, so the edge has been moved by something else, and no linear coefficient describes it.", "Spins at the conduction edge: the band's two branches lie within 1 meV of each other. Near Γ they have no splitting that is linear in k, or one with a coefficient under 0.05 eV Å. The fit gives about 0.008, which is too small to be resolved here."]}, "run_times": {"this_property": ["r²SCAN+SOC single point with band energies (28 atoms, 36 k-points, with a search for the band edges over many further k-points): 64 s on 16 vCPUs (AMD EPYC)."]}}